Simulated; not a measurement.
{"formula": "Sr2MgAg2", "space_group": "C2/c", "property": "orbital make-up of the electronic states", "method": {"name": "r²SCAN, with Löwdin's projections of the states", "program": "our DFT code", "known_error": "In our tests on 61 crystals, our DFT code and VASP agreed within 0.05 eV on a centre and 1 point on a share nine times in ten, but another choice of orbitals often changes a share by 10 to 60% of itself, and typically moves a centre by 0.1 eV, or by 0.3 for an early metal's d and 0.7 for a metal's p."}, "notes": ["Our DFT code projects the states on free atoms' orbitals, made orthogonal by Löwdin's method, and our own script averages over energy, so counts and shares are approximate.", "A shell's centre is the mean energy of the middle 80% of its filled states, over all its element's atoms, and its marks are the means around their 10% and 90% points. Its count includes its share of the bonds, so a formally empty shell has one too.", "Energies are from the Fermi level, and states are counted down to −12 eV. A shell may have gaps between its marks, so its centre is a mean and needn't be a level. Weight in a distant band can pull a mark far out, and the centre too.", "Densities of states are of both spins, and are converged to about 5%, except beside narrow peaks and in dips. Those at the Fermi level are averaged over about 0.1 eV, so beside a steep edge they take in its tail.", "The empty d shell of Sr is projected on for the shares, and not for the counts.", "The d shell of Sr is wide enough to take in part of the neighbours' states, so its weight at the Fermi level can be too high."], "caution": "Some of these results are doubtful; see the notes after them.", "structure": {"cell": {"a": 11.224, "b": 6.306, "c": 8.569, "beta": 103.95}, "sites": [["Sr", "8f", 0.1479, 0.1397, 0.1467], ["Mg", "4e", 0, 0.6268, 0.25], ["Ag", "8f", 0.1375, 0.3589, 0.5028]], "relaxed_in": "r²SCAN", "starting_structure": "a calculated one, made by putting other elements into a structure from the Materials Project or the Crystallography Open Database and relaxing it with the learned potential PET-OMat"}, "values": {"filled_shells": {"Ag 4d": {"electrons_per_atom": 9.9, "centre_eV": -5.05, "lower_mark_eV": -5.5, "upper_mark_eV": -4.6}}, "states_at_the_fermi_level_per_eV_per_atom": 0.54, "mean_states_per_eV_per_atom_in_ranges_from_the_fermi_level": {"−1.5 to 0 eV": 0.43, "−0.3 to 0 eV": 0.52, "0 to 0.3 eV": 0.6, "0 to 1.5 eV": 0.76}, "shares_at_the_fermi_level_percent": {"Sr 4d": 52, "Ag 4d": 2, "the rest": 46}, "states_at_the_fermi_level_per_eV_per_atom_of_its_element": {"Sr 4d": 0.7, "Ag 4d": 0.031}}, "ground_state": {"method": "r²SCAN", "program": "our DFT code", "energy_above_hull_meV_per_atom": 10, "magnetic_order": "none"}, "notes_on_the_results": {"notes": ["Within 1.5 eV of the Fermi level the density of states, per eV and atom and averaged over about 0.1 eV, is highest (1.08) at +1.15 eV. Within 1.5 eV of the Fermi level it is lowest (0.32) at the lower end of that range.", "The rest of the states lies in shells that aren't named, such as most elements' outer s, or in no orbital, as between the atoms. At the Fermi level it is so large that the named shells are a poor description. Most metals' empty p shells aren't projected on, so their neighbours' counts and shares take in part of that weight."]}, "run_times": {"this_property": ["Our DFT code, r²SCAN single point with density of states, 2 runs (10 atoms, 245 k-points, 1,152-point k-mesh for the density of states): 39 to 43 s each on 16 vCPUs (AMD EPYC).", "Of these, the runs added for the analysis of the shells (methods run: r²SCAN) used 10 vCPU-minutes.", "Of these, the runs added for the analysis of the Fermi level (methods run: r²SCAN) used 11 vCPU-minutes.", "A calculation may also rest on runs that weren't added for it."]}}